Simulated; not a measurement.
{"formula": "Sr2LaAu", "space_group": "P4mm", "property": "magnetic moments under pressure", "method": {"name": "r²SCAN, from cells of slightly less and more volume with the shape and atoms relaxed, at 0 K", "program": "dft", "known_error": "In our tests of r²SCAN on three strongly magnetic metals, the net moment's fall with pressure was within 12% of the measured one in two of them, but three times too small in YFe₂, and in 29 crystals whose d ln m/d ln V was 1 or more, another meta-GGA found no magnetic order in half, and typically differed by a factor of two in the rest."}, "notes": ["The values leave out spin–orbit coupling."], "caution": "Some of these results are doubtful; see the notes after them.", "values": {"log_moment_slope_with_log_volume": 0.13, "hydrostatic_bulk_modulus_GPa": 24.8}, "structure": {"cell": {"a": 3.885, "c": 10.395}, "sites": [["Sr", "1a", 0, 0, 0], ["Sr", "1b", 0.5, 0.5, 0.3395], ["La", "1a", 0, 0, 0.658], ["Au", "1b", 0.5, 0.5, 0.8047]], "relaxed_in": "r²SCAN", "starting_structure": "a calculated one from the Alexandria database"}, "ground_state": {"method": "r²SCAN", "program": "dft", "energy_above_hull_meV_per_atom": 71, "magnetic_order": "antiferromagnetic"}, "notes_on_the_results": {"notes": ["With 2% less and more volume (steps of 0.02 in ln V), and the shape and atoms relaxed, in the same magnetic order, the pressure changes by +0.51 and −0.48 GPa, which is a bulk modulus of 24.8 GPa. Each 1% of volume changes a by 0.31% and c by 0.38%.", "The integral of the spin density's size, which is 0.29 μB per atom, changes by −0.49% when squeezed and by +0.04% when stretched, so d ln m/d ln V is 0.13.", "Its elastic constants didn't settle whether the structure is mechanically stable, and these results are for it with its symmetry kept.", "The remaining notes are on the crystal's structure and ground state.", "Only some starts reach its moments, and DFT often gives such a metal moments that the real one lacks, so this one's may not be real."]}, "run_times": {"this_property": ["r²SCAN relaxation in a fixed cell, 5 runs (8 atoms, 324 k-points, spin-polarised): from 40 s (1 step) to 66 s (3 steps) on 16 vCPUs (Intel Xeon), summing to 4.7 min."]}}